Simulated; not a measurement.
{"formula": "Ba2YScTe5", "space_group": "Cmc2_1", "property": "spin–orbit splittings at the band edges", "method": {"name": "r²SCAN with spin–orbit coupling", "program": "dft", "known_error": "In our tests on 11 semiconductors with no atom heavier than tellurium, r²SCAN's split-off energies were typically 5% under the measured ones (in Carrier and Wei, arXiv:cond-mat/0403409), while its gaps are usually too narrow, and its spin splittings have had only one test against measurement (Sakano et al., arXiv:1205.3005)."}, "notes": ["The bands, and so the gap, were made self-consistent with spin–orbit coupling, with no atom moved.", "Coordinates of k are in the reciprocal axes of the conventional cell.", "The remaining notes are on the crystal's structure and ground state.", "The gap in r²SCAN+rVV10 is typically 20 to 30% too narrow, by our tests.", "With spin–orbit coupling a gap in r²SCAN+rVV10 is usually too narrow, so it needn't be nearer the real one than the gap without."], "values": {"r²SCAN_gap_without_the_coupling_eV": 1.26, "r²SCAN_gap_with_the_coupling_eV": 1.11, "valence_top_at": "Γ", "conduction_bottom_at": "zone-boundary point k = (0, 1, 0)", "valence_spin_splitting_meV": 0, "valence_spin_splitting_coefficient_α_eV_Å": 0.13, "conduction_spin_splitting_meV": 0, "conduction_spin_splitting_coefficient_α_eV_Å": "under 0.05"}, "structure": {"cell": {"a": 4.62, "b": 19.038, "c": 14.578}, "sites": [["Ba", "4a", 0, 0.1072, 0], ["Ba", "4a", 0, 0.1426, 0.379], ["Y", "4a", 0, 0.2112, 0.6706], ["Sc", "4a", 0, 0.472, 0.2385], ["Te", "4a", 0, 0.0517, 0.6336], ["Te", "4a", 0, 0.283, 0.031], ["Te", "4a", 0, 0.3226, 0.3101], ["Te", "4a", 0, 0.3726, 0.6889], ["Te", "4a", 0, 0.488, 0.9198]], "relaxed_in": "r²SCAN+rVV10", "starting_structure": "a calculated one from the Alexandria database"}, "ground_state": {"method": "r²SCAN+rVV10", "program": "dft", "energy_above_hull_meV_per_atom": 44, "magnetic_order": "none"}, "notes_on_the_results": {"notes": ["Without the coupling, neither edge is a threefold level that lies clear of the other bands, so no split-off energy is given.", "Spins at the valence edge: the band's two branches lie within 1 meV of each other. Near Γ they part by 2αk, with a linear coefficient α of 0.13 eV Å along [0 1 0] and next to nothing across it. The spins keep mostly to one axis, along [1 0 0]. Their component along it makes up 100% of their squared length, with each direction of k weighted by its splitting squared. Rashba's pattern makes up 49% of the spins' squared length, with the same weights.", "Spins at the conduction edge: the band's two branches lie within 1 meV of each other. Near the zone-boundary point k = (0, 1, 0) they have no splitting that is linear in k, or one with a coefficient under 0.05 eV Å. The fit gives about 0.012, which is too small to be resolved here."]}, "run_times": {"this_property": ["r²SCAN single point (18 atoms, 20 k-points): 14 s on 4 vCPUs (AMD EPYC).", "r²SCAN single point (18 atoms, 80 k-points): 12 s on 16 vCPUs (AMD EPYC).", "r²SCAN single point with band energies (18 atoms, 20 k-points, bands at 28 k-points): 19 s on 16 vCPUs (AMD EPYC).", "r²SCAN single point with band energies (18 atoms, 20 k-points, bands at 8 k-points): 25 s on 4 vCPUs (AMD EPYC).", "r²SCAN+SOC single point with band energies (18 atoms, 20 k-points, with a search for the band edges over many further k-points): 2.4 min on 16 vCPUs (AMD EPYC).", "Together these used 49 vCPU-minutes."]}}